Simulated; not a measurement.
{"formula": "Y2MgAu3", "space_group": "P-3m1", "property": "Bader charges", "method": {"name": "r²SCAN, with Bader's analysis of the density", "program": "our DFT code", "known_error": "In our tests on over 100 crystals, our DFT code's and VASP's mean charges of an element differed by 0.01 e in the median, and by about 0.3 e at most, in perchlorates, where our DFT code's match a calculation with all the electrons."}, "notes": ["Sites are numbered by element in the order of the structure's list, and are given only where an element's atoms differ by 0.05 e or more.", "A Bader charge is not an oxidation state: in a salt it's usually smaller, and in an alloy it also counts how the atoms share the space.", "Our own script averages the atoms' charges, and gives any maximum of the density on a bond between two like atoms of a non-metal or metalloid to those atoms.", "Electrons between the atoms, as in an electride, count as an atom's unless the density has a maximum there.", "The values leave out spin–orbit coupling."], "structure": {"cell": {"a": 4.951, "c": 12.132}, "sites": [["Y", "1a", 0, 0, 0], ["Y", "1b", 0, 0, 0.5], ["Y", "2d", "1/3", "2/3", 0.181], ["Mg", "2d", "1/3", "2/3", 0.664], ["Au", "2c", 0, 0, 0.2511], ["Au", "2d", "1/3", "2/3", 0.4267], ["Au", "2d", "1/3", "2/3", 0.9222]], "relaxed_in": "r²SCAN", "starting_structure": "a calculated one from the Alexandria database"}, "values": {"mean_charges_e": {"Y": 1.76, "Mg": 1.54, "Au": -1.69}, "charges_of_unlike_sites_e": {"Au1": -1.78, "Au2": -1.69, "Au3": -1.6}, "mean_basin_volumes_Å3": {"Y": 14.9, "Mg": 6.9, "Au": 30.7}}, "ground_state": {"method": "r²SCAN", "program": "our DFT code", "energy_above_hull_meV_per_atom": 25, "magnetic_order": "none"}, "run_times": {"this_property": ["Our DFT code, r²SCAN single point with Bader charges (12 atoms, 400 k-points): 31 s on 4 vCPUs (AMD EPYC)."]}}